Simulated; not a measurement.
{"formula": "YCuZrS4", "space_group": "Imma", "property": "lattice thermal conductivity", "of": {"temperature_K": 300}, "method": {"name": "the phonons' Boltzmann equation with three-phonon, four-phonon and isotope scattering, and wave-like tunnelling between branches, on forces from r²SCAN", "program": "The DFT code, phono3py 4.13 and FourPhonon 1.3, with our own scripts for the force constants", "known_error": "In our test of r²SCAN near 300 K on 44 crystals that are bonded in three dimensions, it lay typically 13% above single crystals' measured values and 50% above polycrystals', and one in ten was off by a factor of 2."}, "notes": ["The crystal is taken as perfectly ordered, and any mixing of its elements on one kind of site, as in a solid solution, would usually lower the conductivity, and greatly if their masses differ widely.", "The conductivity is a mean over directions, for the perfect lattice as it is at 0 K, whether or not that survives to this temperature.", "The force constants were fitted to the forces in 100 randomly displaced supercells, without the long-range forces of Born charges, for which the crystal's gap in r²SCAN is too narrow.", "The strongest bonds set the cubic forces' share, which says little of a loosely held atom.", "The carriers' medians are weighted by the heat that each mode carries, and that of the free path needn't be the product of the other two. These medians follow whichever modes still carry the heat, so more scattering can raise them.", "Branches are counted from the lowest at each wavevector.", "The phonons' mesh has 630 wavevectors, and a listed mode's share of the heat is that of all its equivalent wavevectors together. The modes nearest Γ also stand for the longer waves that the mesh misses, so their shares, and those of the lowest frequencies, depend on the mesh.", "Tunnelling between branches is in the conductivity, and is left out of the shares of the heat and of the medians.", "An element's sites are numbered in the order in which the structure lists them.", "Wavevectors q are in the reciprocal axes of the conventional cell.", "The remaining notes are on the crystal's structure and ground state.", "r²SCAN puts Cu's and Ag's filled d levels too high, so such a compound's gap is typically 0.6 to 1.1 eV too narrow, and can close."], "structure": {"cell": {"a": 7.468, "b": 7.609, "c": 10.706}, "sites": [["Y", "4a", 0, 0, 0], ["Cu", "4e", 0, 0.25, 0.6218], ["Zr", "4c", 0.25, 0.25, 0.25], ["S", "8h", 0, 0.0113, 0.2548], ["S", "8i", 0.2446, 0.25, 0.4891]], "relaxed_in": "r²SCAN", "starting_structure": "a calculated one from the Alexandria database"}, "values": {"conductivity_W_per_m_K": 2.9, "conductivity_by_axis_W_per_m_K": {"a": 3.4, "b": 2.6, "c": 2.7}, "isotopically_pure_conductivity_W_per_m_K": 2.9, "conductivity_in_100_nm_grains_W_per_m_K": 1.8, "conductivity_by_axis_within_one_100_nm_grain_W_per_m_K": {"a": 2.0, "b": 1.7, "c": 1.6}, "frequency_below_which_heat_is_carried_in_100_nm_grains_cm-1": {"50%": 50, "90%": 177}, "percent_of_heat_by_the_lowest_three_branches_in_100_nm_grains": 73, "lattice_thermal_diffusivity_mm2_per_s": 1.6, "isochoric_heat_capacity_MJ_per_m3_K": 1.75, "heat_carriers": {"median_free_path_nm": 58, "median_speed_km_per_s": 2.6, "median_lifetime_ps": 19, "percent_of_heat_capacity_that_carries_half_the_heat": 0.4}, "frequency_below_which_heat_is_carried_cm-1": {"50%": 38, "90%": 119}, "percent_of_heat_by_frequency_cm-1": {"0 to 20": 19, "20 to 40": 36, "40 to 60": 25, "60 to 80": 6, "80 to 100": 2, "100 to 120": 2, "120 to 140": 2, "140 to 160": 1, "160 to 180": 1, "180 to 200": 1, "over 200": 5}, "percent_of_heat_by_branch": {"1": 31, "2": 39, "3": 14, "4": 2, "5": 1, "6": 0, "7 to 42": 13}, "modes_that_carry_the_most_heat": [{"branch": 2, "at": "q = (1/9, 0, 0)", "equivalent_wavevectors": 2, "frequency_cm-1": 16, "speed_km_per_s": 3.2, "lifetime_ps": 220, "percent_of_heat": 5.2}, {"branch": 2, "at": "q = (0, 0, 1/5)", "equivalent_wavevectors": 2, "frequency_cm-1": 20, "speed_km_per_s": 3.1, "lifetime_ps": 120, "percent_of_heat": 3.5}, {"branch": 1, "at": "q = (0, 1/7, 0)", "equivalent_wavevectors": 2, "frequency_cm-1": 16, "speed_km_per_s": 2.6, "lifetime_ps": 140, "percent_of_heat": 3.1}, {"branch": 1, "at": "q = (1/9, 0, 0)", "equivalent_wavevectors": 2, "frequency_cm-1": 14, "speed_km_per_s": 2.7, "lifetime_ps": 180, "percent_of_heat": 3.1}, {"branch": 3, "at": "q = (1/9, 0, 0)", "equivalent_wavevectors": 2, "frequency_cm-1": 28, "speed_km_per_s": 5.5, "lifetime_ps": 39, "percent_of_heat": 2.9}, {"branch": 2, "at": "q = (1/9, 1/7, 0)", "equivalent_wavevectors": 4, "frequency_cm-1": 25, "speed_km_per_s": 2.9, "lifetime_ps": 61, "percent_of_heat": 2.7}, {"branch": 2, "at": "q = (1/9, 0, 1/5)", "equivalent_wavevectors": 4, "frequency_cm-1": 23, "speed_km_per_s": 2.8, "lifetime_ps": 62, "percent_of_heat": 2.5}, {"branch": 2, "at": "q = (1/9, 1/7, 1/5)", "equivalent_wavevectors": 8, "frequency_cm-1": 31, "speed_km_per_s": 2.9, "lifetime_ps": 31, "percent_of_heat": 2.5}], "heat_capacity_weighted_anharmonic_linewidth_percent_of_frequency": 3.6, "cubic_forces_at_classical_thermal_displacements_percent_of_harmonic": 19, "four_phonon_percent_of_heat_carrying_phonons_scattering": 11, "tunnelling_percent_of_conductivity": 8}, "ground_state": {"method": "r²SCAN", "program": "dft", "energy_above_hull_meV_per_atom": 8, "magnetic_order": "none"}, "notes_on_the_results": {"notes": ["The conductivity would be 13% higher without four-phonon scattering, and unchanged in the relaxation-time approximation.", "Our own correction for the longest sound waves, which phono3py's mesh samples poorly, gives 15% of the conductivity.", "The grains' walls are taken to scatter every phonon. The conductivity in grains includes 0.24 W/(m K) of tunnelling, which was calculated again with the walls' scattering added to the modes' widths. The values by axis within one grain include tunnelling.", "Tunnelling isn't calculated again for the mean values without four-phonon scattering and with one isotope of each element, but is held at 0.24 W/(m K).", "By the fitted force constants, the lowest optical mode at Γ is 60 cm⁻¹, with 41% of its kinetic energy on Y, 36% on Zr and 22% on S (16% on S2); and the lowest mode of the waves that double the cell, at q = (1/2, 0, 1/2), is 47 cm⁻¹, with 61% of its kinetic energy on Y and 29% on S (23% on S2). A mode can be low because its atoms are heavy, so these shares needn't show which atom is held most loosely.", "A separate calculation of its harmonic spectrum, by frozen waves, found no imaginary mode at its own wavevectors."]}, "run_times": {"this_property": ["Drawing of randomly displaced supercells: 2 s on 4 vCPUs (AMD EPYC).", "r²SCAN single point, 104 runs: from 19 s (42 atoms, 24 k-points) to 86 s (70 atoms, 36 k-points) on 16 vCPUs, summing to 63 min.", "phono3py and FourPhonon, phonon Boltzmann transport with three-phonon scattering and randomly sampled four-phonon processes, after a fit of force constants to given forces (14 atoms, 630 three-phonon q-points): 4.6 min on 16 vCPUs (AMD EPYC).", "Together these used 18 vCPU-hours."]}}